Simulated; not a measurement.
{"formula": "La3Ir4Ga2", "space_group": "C2/m", "property": "optical response and colour of a metal", "method": {"name": "r²SCAN", "program": "dft", "known_error": "In our tests on 21 metals, its reflectance near 633 nm missed the measured one by 4 percentage points in the median, but by 19 to 28 in copper, TiN and AuAl₂, and in an earlier test by 38 in VN."}, "notes": ["The spectrum is that of independent particles, without local fields or spin–orbit coupling. The free electrons' damping isn't calculated, but taken as 0.1 eV. The transitions between bands are smeared by 0.1 eV, and their lifetimes, which would smooth peaks and dips, are left out.", "A reflectance is a flat surface's at normal incidence, and the colour is that of its mirror reflection in daylight. They and ε are means over polarisations. The film is free-standing and has that mean ε, and the sunlight is AM1.5G. The sphere is far smaller than the wavelength, and a value for a range is a mean over photon energy.", "r²SCAN misplaces the f levels of La, so the transitions from or to them are unreliable.", "The lowest plasmon is taken as the first energy at which ε₁ rises through zero with an ε₂ under 2, or under 5 if that zero is sharp. The strongest peak of energy loss can lie far higher. Over 8 eV ε₁ often grazes zero, so the plasmon can be many eV wide, and another zero could have counted. Its energy hasn't been tested against measurement."], "structure": {"cell": {"a": 10.581, "b": 4.238, "c": 8.746, "beta": 99.03}, "sites": [["La", "2a", 0, 0, 0], ["La", "4i", 0.3799, 0, 0.6208], ["Ir", "4i", 0.0925, 0, 0.6343], ["Ir", "4i", 0.2783, 0, 0.911], ["Ga", "4i", 0.3179, 0, 0.215]], "relaxed_in": "r²SCAN", "starting_structure": "a calculated one from the Open Quantum Materials Database"}, "values": {"unscreened_plasma_energy_of_free_electrons_eV": 3.35, "least_unscreened_plasma_energy_over_polarisations_eV": 2.25, "polarisation_of_plasmon_and_onset": "in the direction in which the crystal conducts best", "lowest_plasmon_eV": 12.5, "interband_onset_eV": null, "reflectance_percent": {"450 nm": 50, "550 nm": 52, "633 nm": 54, "650 nm": 55}, "permittivity_at_633_nm": {"ε1": -0.8, "ε2": 20}, "interband_ε2": {"0.5 eV": 66, "0.75 eV": 37, "1 eV": 32, "1.25 eV": 29, "1.5 eV": 25, "2 eV": 20, "3 eV": 14, "5 eV": 7.9}, "plasmonic_quality_−ε1/ε2_at_633_nm": 0.04, "colour_CIELAB": {"L*": 77, "a*": 2, "b*": 2, "C*": 3}, "sunlight_absorbed_by_an_opaque_piece_percent": 43, "daylight_through_a_10_nm_film_percent": 25, "width_of_hyperbolic_range_eV": 0.0, "absorption_of_a_small_sphere_in_water_um2_per_um3": {"400 to 700 nm": 14, "700 to 1350 nm": 5.0}, "mean_interband_ε2_from_800_to_2500_nm": 35}, "ground_state": {"method": "r²SCAN", "program": "dft", "energy_above_hull_meV_per_atom": 78, "magnetic_order": "none"}, "notes_on_the_results": {"notes": ["The free electrons' plasma energy is 3.35 eV (4.2 along b, 3.3 perpendicular to the ab plane and 2.2 along a). The plasmon is given for light polarised in the direction in which the crystal conducts best. With the transitions between bands, the lowest plasmon lies at 12.50 eV, where that polarisation's ε₁ rises through zero and ε₂, with the free electrons' part, is 1.2.", "For light polarised in the direction in which the crystal conducts best, the ε₂ of the transitions between bands is already over 1 at 0.3 eV, the lowest energy that is looked at, so no onset is given. A clear window, in which it stays under 1 just above the plasmon, is looked for only where the plasmon lies under 5 eV.", "At 633 nm, by axis, ε is −6.3 + 20i along b, −0.74 + 26i at 33° from c and 4.6 + 15i at 24° from a. Depending on the polarisation, the reflectance runs from 44 to 61%, a contrast of 16 points by the unrounded values.", "The absorption of a small sphere of it in water has no strong, clear peak between 0.5 and 5 eV, but rises to 66 μm² per μm³ by 5 eV. The sphere's plasmon needs ε₁ near −3.5 and a small ε₂.", "From 0.59 eV to 3.83 eV, ε₁ is negative for one polarisation and positive for another. But to count as hyperbolic it has to be larger in size than ε₂ in both, and no such range is 0.05 eV wide. Within that stretch it comes nearest at 2.20 eV, where ε is −5.4 + 17i along b and 6.0 + 14i at 32° from a."]}, "run_times": {"this_property": ["r²SCAN single point with independent-particle optics (9 atoms, 300 k-points, 177 bands, k·p interpolation between the k-points): 5.0 min on 4 vCPUs (Intel Xeon)."]}}